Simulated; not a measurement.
{"formula": "NbFeGa", "space_group": "Imma", "property": "magnetocrystalline anisotropy and orbital moments", "method": {"name": "r²SCAN with spin–orbit coupling, in the projected form, by second variation, summed by tetrahedra, without the spins' canting", "program": "dft", "known_error": "On 20 ferromagnetic metals in our tests, given their measured structures and orders, it had the measured easy direction for 16 and the anisotropy constant within a factor of two for 10, but another order can reverse its sign. r²SCAN has no unique form for spins that can tilt. On 60 random magnets with small cells, in the DFT code but with smearing, older PAW data and coarser k-meshes, the spin–orbit part in its multicollinear form, which we trust less, differed from the projected form's by a median of 21%, and had the other sign for 6."}, "notes": ["The anisotropy field is 2K/M, the magnetic hardness is √(K/μ₀M²), and the bound on the energy product is for a coercivity as large as that field.", "The anisotropy is for 0 K, and includes the dipolar energy. We haven't tested the orbital moments against measurements.", "The remaining notes are on the crystal's structure and ground state.", "r²SCAN puts the magnetic metals Cr, Fe and Co too low in energy beside many of their compounds, so one that has been made can seem unstable, most of all where that element is among its competing phases.", "r²SCAN can give a metal moments that are too large, or that the real one lacks, and can choose the wrong order."], "structure": {"cell": {"a": 4.879, "b": 5.056, "c": 7.01}, "sites": [["Nb", "4e", 0, 0.25, 0.6264], ["Fe", "4c", 0.25, 0.25, 0.25], ["Ga", "4a", 0, 0, 0]], "relaxed_in": "r²SCAN", "starting_structure": "a calculated one from the Alexandria database"}, "values": {"anisotropy_constant_MJ_per_m3": 0.55, "anisotropy_energy_meV_per_magnetic_atom": 0.15, "easy_axis": "a", "hard_axis": "c", "direction_is_clear_of_the_k_point_error": true, "anisotropy_field_T": 2.2, "magnetic_hardness_parameter": 1.32, "bound_on_the_energy_product_kJ_per_m3": 79, "spin_magnetisation_T": 0.63, "orbital_moments_μB": {"spins along a": {"Nb": 0.009, "Fe": 0.073, "Ga": -0.002}, "spins along b": {"Nb": 0.005, "Fe": 0.06, "Ga": -0.001}}}, "ground_state": {"method": "r²SCAN", "program": "dft", "energy_above_hull_meV_per_atom": 22, "magnetic_order": "ferromagnetic"}, "notes_on_the_results": {"notes": ["Spin–orbit coupling is added to the collinear state by second variation. In r²SCAN the spin moments within atomic spheres are Fe 2.43, Ga −0.04 μB.", "The easiest direction is a. Spins along b cost 0.149 meV per magnetic atom more, and along c, the hardest, 0.532. The barrier between the first two is K = 0.55 MJ/m³, to within about 0.03 from the k-points and how they are summed.", "In meV per magnetic atom, the energy along b less that along a is made of +0.104 from spin–orbit coupling in second variation with smearing, −0.006 from removing the smearing and +0.050 from the dipolar fields between the atoms (without a sample's shape). Half the change in each element's spin–orbit energy is Nb +0.133, Fe −0.031, Ga +0.007. That splits what two elements cause together equally between them, and would add up to the first part if second order were exact.", "Orbital moments are means over a site's atoms, projected on orthogonalised (Löwdin) atomic orbitals, in second variation, and positive where parallel to the atom's spin.", "The dipolar part is summed over the spin density of the run without spin–orbit coupling. It leaves out each atom's field on itself, taking an atom to be all the points that lie nearest to it. With touching spheres as the atoms, it would be +0.048 meV per magnetic atom, in place of +0.050.", "In its projected form, r²SCAN sees the spin density only along the direction that is being tested, so a tilt of the spins away from that direction has no exchange field. Symmetry lets the spins cant when they lie along some of these directions. The projected form leaves out the energy of that canting, which can exceed the whole anisotropy, and reverse its sign.", "The finest k-mesh has 3,456 points. The directions' energies are summed on it by tetrahedra, which have no smearing but converge more slowly with the k-mesh. The density, the spin and orbital moments and the elements' shares have a Gaussian smearing of 0.1 eV. The PAW data and the cutoff, of 561 eV, are the defaults of the DFT code."]}, "run_times": {"this_property": ["r²SCAN single point (6 atoms, 432 k-points, spin-polarised): 24 s on 4 vCPUs (Intel Xeon).", "NumPy and SciPy, dipolar sum over the spin density: 5 s on 4 vCPUs (Intel Xeon).", "r²SCAN single point with force-theorem magnetic anisotropy, continued from the converged state (6 atoms, 432 k-points, 3,456-point k-mesh for the non-self-consistent bands, spin-polarised): 3.0 min on 4 vCPUs (Intel Xeon).", "Together these used 14 vCPU-minutes."]}}